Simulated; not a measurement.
{"material": "amorphous SiO₂/largely crystalline HfO₂ with an oxide layer of 50% Sc and 50% Zr", "family": "dipole layers between amorphous silica and largely crystalline hafnia", "design": {"dopant": "Sc", "codopant": "Zr", "share": 50}, "added_cations_1e14_per_cm2": {"Sc": 3.63, "Zr": 3.63}, "method": "Learned potentials made this structure. NEP89 quenched the two films, and PET-MAD relaxed them, and then, with every mass set to 25 u, melted the middle of the stack at 5000 K, held it at 3200 K for 4.5 ps, cooled it to 1400 K in 9 ps and then to 100 K, and relaxed it. r²SCAN at 500 eV (PAW, Γ point, dipole correction) then relaxed it for up to 12 steps, towards 0.12 eV/Å. Atoms tagged 0 stayed where the potentials put them, and those tagged 2 moved as one body. The undoped stacks' and crystalline oxides' values were calculated beforehand in the DFT code, with the same PAW files. A threshold shift is the vacuum step of a blank, which is the same stack with a layer of HfO₂, less this stack's.", "check_against_measurements": "This method missed its check: for six elements, differences between mean shifts were 0.32 V off, where 0.25 was allowed and predicting no change gives 0.44. That supports a large change's direction, and not its size. The other quantities are unchecked. Measured with Sc alone, in other stacks: −0.05 V for a whole film of its oxide, with fixed charge taken out (Adachi et al., ECS Transactions 11(4), 157, 2007). No measured shift was compared for Zr.", "limits": "There is no silicon channel, gate metal or fixed charge, and the layer was put at the interface by hand. The potentials have no explicit long-range electrostatics. PET-MAD's energies favour large dipoles more than r²SCAN's do, so it probably exaggerates differences between layers. The slab's free faces can set its gap. The melt's height is fixed by an assumed volume for each oxide, which the added thickness mostly repeats.", "note": "This is one small glass. Its step scatters from glass to glass by 0.6 to 1.2 V, depending on the layer, so only the mean of many is a prediction. A state's shares are as the DFT code divides it among the atoms, and another division would give other shares.", "zero_of_the_shifts": "The blank only adds HfO₂ to HfO₂, which should shift nothing, yet its vacuum step lies 0.26 ± 0.05 V from that of the stack with no layer, for an unknown cause. So the zero of these shifts is unsure by about that much, and those from the blank were mostly more negative than the measured ones. This layer's mean shift is negative from the blank and positive from the stack with no layer, so the calculation doesn't show which way it moves a threshold.", "threshold_shift_of_all_cells_V": {"mean": -0.01, "standard_error": 0.059, "cells": 127, "mean_from_the_stack_with_no_layer": 0.251}, "r2SCAN": {"vacuum_step_hafnia_less_silica_eV": -2.354, "slab_gap_eV": 4.201, "highest_filled_state_shares": {"O": 0.95, "Si": 0.02, "Hf": 0.01, "Sc": 0.02, "Zr": 0.0}, "lowest_empty_state_shares": {"O": 0.39, "Si": 0.0, "Hf": 0.47, "Sc": 0.06, "Zr": 0.08}, "threshold_shift_V": 0.674, "largest_force_left_eV_per_angstrom": 0.139, "dopants": {"Sc": {"effective_coordination_number": 4.69, "oxygen_bond_angstrom": 2.054, "share_of_its_oxygens_on_Si": 0.4, "share_of_its_oxygens_on_Hf": 0.47}, "Zr": {"effective_coordination_number": 5.17, "oxygen_bond_angstrom": 2.071, "share_of_its_oxygens_on_Si": 0.3, "share_of_its_oxygens_on_Hf": 0.6}}, "Si_O_Si_bridges": 42, "oxygens_on_one_Si": 12, "O_O_bonds": 0}, "structure_from_the_learned_potentials": {"cell_angstrom": [10.5, 10.5, 29.0], "elements": "O O Si O O Si O Si Si O O O Si O O O O O O O O O O Si O O O O O Si Si O Si Si O O O O Si O O O O Si Si O Si Si Si O O Si Si O Si O O O Si O O O Si O Si O O Si O O O Si O O Hf O O O Hf O Hf O O O O O O Hf O O Hf O O O O O Hf O Hf O Hf O Hf O Hf Hf O Hf Hf Hf O Hf O O Hf O O Hf O Hf O Hf O O O O O O O O Hf Hf O Hf O O O O Hf O Hf O O O O O O Sc O O O O O Zr Sc O Sc Zr Zr O O O O O Zr Sc", "tags": "1011100100000111101111000110011001011110001000101000001011010010000110101212212112111221121111211222112222122221212121221122122111121112222112121111111111111111111111", "positions_angstrom": [[6.462, 7.009, 10.973], [4.267, 9.809, 8.781], [2.993, 1.286, 11.852], [9.273, 4.802, 13.669], [1.695, 2.191, 11.504], [1.011, 0.326, 6.733], [6.202, 9.382, 6.86], [8.203, 8.844, 13.035], [4.406, 6.244, 7.202], [1.91, 1.123, 5.632], [3.037, 5.492, 7.593], [6.726, 3.792, 5.172], [10.164, 8.204, 6.621], [1.097, 6.423, 10.023], [8.32, 7.305, 13.369], [2.986, 0.651, 13.364], [8.504, 3.901, 11.219], [7.624, 4.59, 7.591], [2.215, 8.498, 9.703], [8.04, 9.053, 11.433], [4.319, 2.211, 11.673], [2.9, 0.181, 10.699], [8.337, 10.475, 7.851], [10.288, 6.881, 9.162], [7.386, 8.302, 8.899], [1.946, 3.886, 9.391], [9.446, 9.772, 13.612], [5.408, 3.419, 7.454], [9.9, 5.67, 8.156], [2.32, 7.258, 10.693], [5.111, 6.373, 11.596], [10.489, 1.35, 7.439], [3.357, 1.663, 6.159], [1.769, 3.746, 11.011], [8.288, 2.269, 6.519], [0.435, 4.398, 11.622], [2.957, 4.382, 11.935], [4.724, 7.03, 13.036], [7.72, 7.822, 10.391], [9.252, 4.658, 5.669], [2.946, 2.609, 7.44], [0.332, 9.541, 6.008], [3.825, 6.637, 10.607], [2.288, 4.052, 7.768], [7.985, 3.82, 6.2], [8.599, 2.178, 9.155], [7.713, 2.761, 10.393], [4.647, 9.438, 7.24], [2.761, 9.917, 9.297], [0.233, 6.815, 5.986], [1.908, 10.267, 7.958], [6.268, 4.406, 8.444], [8.918, 1.454, 7.757], [4.84, 5.424, 5.836], [4.381, 3.69, 12.396], [10.433, 8.205, 8.235], [5.429, 4.804, 11.846], [6.455, 3.591, 9.786], [7.622, 9.087, 7.514], [9.098, 6.99, 10.261], [4.16, 0.255, 6.386], [5.475, 5.844, 8.411], [9.619, 3.887, 12.374], [4.175, 7.852, 6.992], [10.364, 5.351, 6.624], [8.543, 8.26, 6.461], [1.026, 4.237, 6.767], [3.017, 10.456, 14.847], [2.354, 6.965, 17.814], [4.233, 2.712, 5.242], [7.323, 1.579, 11.388], [5.255, 3.833, 5.858], [0.229, 9.897, 17.749], [6.614, 0.828, 23.767], [6.849, 2.416, 19.719], [6.617, 4.328, 23.777], [1.362, 0.826, 23.768], [7.978, 4.166, 19.813], [2.658, 9.569, 23.399], [6.812, 7.471, 15.717], [6.824, 6.129, 19.647], [9.384, 2.576, 22.008], [7.841, 7.844, 19.573], [0.192, 4.361, 20.182], [2.693, 7.832, 20.161], [9.055, 7.828, 23.82], [6.662, 6.075, 21.815], [4.286, 4.026, 18.504], [5.474, 4.231, 20.134], [6.659, 9.578, 21.81], [1.393, 6.249, 19.713], [8.358, 2.774, 17.263], [3.055, 0.888, 16.148], [5.407, 7.915, 20.196], [6.663, 2.585, 21.813], [0.038, 6.01, 18.255], [0.916, 6.348, 16.427], [1.41, 6.072, 21.815], [2.661, 2.572, 23.401], [6.614, 7.829, 23.769], [6.811, 9.508, 19.69], [7.2, 4.671, 15.357], [7.91, 9.575, 23.394], [4.13, 9.571, 22.008], [10.496, 0.826, 22.294], [7.911, 2.574, 23.398], [0.556, 0.845, 20.115], [7.911, 6.075, 23.401], [2.659, 6.07, 23.403], [10.496, 7.825, 22.294], [3.804, 7.822, 23.826], [4.313, 0.778, 17.735], [3.809, 4.32, 23.827], [8.027, 0.723, 19.25], [5.245, 7.822, 22.298], [1.694, 9.444, 14.869], [4.133, 6.073, 22.015], [9.446, 1.06, 17.733], [1.362, 7.822, 23.77], [10.499, 4.326, 22.298], [3.039, 9.84, 18.585], [1.24, 9.506, 19.569], [9.055, 0.823, 23.819], [9.382, 9.576, 22.002], [5.096, 6.188, 18.381], [3.803, 0.817, 23.821], [1.413, 2.582, 21.814], [5.554, 9.403, 17.962], [2.596, 4.586, 19.432], [5.555, 0.765, 20.172], [3.965, 7.982, 18.703], [5.25, 4.325, 22.302], [2.328, 6.346, 15.044], [1.462, 2.753, 19.712], [5.622, 0.857, 16.127], [4.135, 2.575, 22.014], [1.409, 9.573, 21.812], [9.058, 4.323, 23.821], [5.244, 0.823, 22.296], [0.174, 7.905, 20.169], [10.26, 9.729, 15.522], [1.366, 4.325, 23.776], [9.991, 4.853, 16.116], [9.383, 6.075, 22.011], [9.682, 2.431, 13.137], [4.19, 9.274, 14.887], [2.043, 7.687, 12.23], [9.076, 3.075, 15.159], [4.661, 3.389, 13.941], [7.002, 9.72, 13.755], [4.708, 4.298, 16.585], [5.615, 2.438, 18.169], [10.063, 7.601, 15.694], [3.084, 7.704, 13.89], [6.064, 5.813, 16.564], [7.659, 5.669, 17.822], [8.15, 1.085, 13.041], [6.489, 9.562, 15.738], [9.311, 4.369, 18.283], [10.091, 1.24, 15.765], [3.14, 2.231, 18.679], [8.309, 9.993, 16.473], [7.457, 2.111, 14.526], [0.164, 2.665, 18.219], [8.52, 6.188, 14.972], [5.82, 2.912, 15.392]]}, "structure_after_r2SCAN": {"cell_angstrom": [10.5, 10.5, 29.0], "elements": "O O Si O O Si O Si Si O O O Si O O O O O O O O O O Si O O O O O Si Si O Si Si O O O O Si O O O O Si Si O Si Si Si O O Si Si O Si O O O Si O O O Si O Si O O Si O O O Si O O Hf O O O Hf O Hf O O O O O O Hf O O Hf O O O O O Hf O Hf O Hf O Hf O Hf Hf O Hf Hf Hf O Hf O O Hf O O Hf O Hf O Hf O O O O O O O O Hf Hf O Hf O O O O Hf O Hf O O O O O O Sc O O O O O Zr Sc O Sc Zr Zr O O O O O Zr Sc", "tags": "1011100100000111101111000110011001011110001000101000001011010010000110101212212112111221121111211222112222122221212121221122122111121112222112121111111111111111111111", "positions_angstrom": [[6.467, 7.145, 11.022], [4.267, 9.809, 8.781], [2.968, 1.442, 11.794], [9.135, 5.029, 13.554], [1.642, 2.342, 11.578], [1.011, 0.326, 6.733], [6.202, 9.382, 6.86], [8.123, 9.079, 12.942], [4.406, 6.244, 7.202], [1.91, 1.123, 5.632], [3.037, 5.492, 7.593], [6.726, 3.792, 5.172], [10.164, 8.204, 6.621], [1.151, 6.466, 9.956], [8.235, 7.543, 13.277], [2.981, 0.722, 13.264], [8.476, 3.976, 11.13], [7.624, 4.59, 7.591], [2.131, 8.679, 9.855], [8.049, 9.206, 11.332], [4.273, 2.389, 11.604], [2.904, 0.436, 10.568], [8.337, 10.475, 7.851], [10.288, 6.881, 9.162], [7.386, 8.302, 8.899], [1.911, 3.9, 9.378], [9.333, 10.026, 13.562], [5.408, 3.419, 7.454], [9.9, 5.67, 8.156], [2.292, 7.35, 10.694], [5.091, 6.532, 11.59], [10.489, 1.35, 7.439], [3.357, 1.663, 6.159], [1.715, 3.865, 10.992], [8.288, 2.269, 6.519], [0.387, 4.549, 11.588], [2.904, 4.556, 11.868], [4.66, 7.167, 13.04], [7.747, 7.894, 10.395], [9.252, 4.658, 5.669], [2.946, 2.609, 7.44], [0.332, 9.541, 6.008], [3.829, 6.825, 10.587], [2.288, 4.052, 7.768], [7.985, 3.82, 6.2], [8.599, 2.178, 9.155], [7.696, 2.791, 10.355], [4.647, 9.438, 7.24], [2.765, 9.999, 9.292], [0.233, 6.815, 5.986], [1.908, 10.267, 7.958], [6.268, 4.406, 8.444], [8.918, 1.454, 7.757], [4.84, 5.424, 5.836], [4.318, 3.855, 12.334], [10.433, 8.205, 8.235], [5.39, 4.955, 11.813], [6.412, 3.593, 9.786], [7.622, 9.087, 7.514], [9.118, 7.034, 10.285], [4.16, 0.255, 6.386], [5.475, 5.844, 8.411], [9.547, 4.076, 12.309], [4.175, 7.852, 6.992], [10.364, 5.351, 6.624], [8.543, 8.26, 6.461], [1.026, 4.237, 6.767], [2.902, 10.63, 14.788], [2.109, 7.327, 17.635], [4.233, 2.712, 5.242], [7.287, 1.652, 11.385], [5.255, 3.833, 5.858], [0.078, 10.136, 17.602], [6.352, 1.175, 23.524], [6.704, 2.772, 19.384], [6.356, 4.675, 23.534], [1.101, 1.173, 23.525], [7.738, 4.598, 19.723], [2.397, 9.916, 23.156], [6.672, 7.736, 15.541], [6.579, 6.45, 19.428], [9.123, 2.923, 21.765], [7.616, 8.152, 19.386], [-0.052, 4.696, 19.96], [2.478, 8.152, 19.972], [8.794, 8.175, 23.577], [6.401, 6.422, 21.573], [4.047, 4.372, 18.264], [5.222, 4.572, 19.887], [6.397, 9.925, 21.567], [1.165, 6.6, 19.493], [8.046, 2.98, 17.593], [2.905, 1.129, 16.037], [5.165, 8.241, 19.982], [6.402, 2.932, 21.571], [-0.214, 6.382, 18.076], [0.716, 6.593, 16.268], [1.149, 6.419, 21.573], [2.399, 2.919, 23.158], [6.353, 8.176, 23.526], [6.611, 9.817, 19.473], [7.01, 4.922, 15.258], [7.649, 9.922, 23.151], [3.869, 9.918, 21.765], [10.235, 1.173, 22.051], [7.65, 2.921, 23.155], [0.241, 1.192, 19.788], [7.65, 6.422, 23.158], [2.398, 6.417, 23.16], [10.234, 8.172, 22.052], [3.543, 8.169, 23.583], [4.177, 1.083, 17.632], [3.547, 4.667, 23.585], [7.853, 0.961, 19.206], [4.984, 8.169, 22.055], [1.546, 9.67, 14.814], [3.872, 6.42, 21.772], [9.358, 1.334, 17.782], [1.101, 8.169, 23.528], [10.238, 4.672, 22.055], [2.864, 10.174, 18.454], [1.075, 9.81, 19.393], [8.794, 1.17, 23.576], [9.121, 9.923, 21.759], [4.866, 6.523, 18.143], [3.542, 1.164, 23.578], [1.152, 2.929, 21.572], [5.36, 9.663, 17.762], [2.326, 4.924, 19.15], [5.307, 1.121, 19.836], [3.752, 8.306, 18.494], [4.988, 4.672, 22.059], [2.217, 6.515, 14.993], [1.26, 3.113, 19.459], [5.47, 1.104, 16.012], [3.874, 2.922, 21.771], [1.148, 9.92, 21.569], [8.797, 4.67, 23.579], [4.983, 1.17, 22.053], [-0.051, 8.25, 19.949], [10.115, 9.985, 15.486], [1.105, 4.672, 23.533], [9.778, 5.097, 16.017], [9.122, 6.422, 21.769], [9.609, 2.647, 13.138], [4.055, 9.43, 14.913], [1.943, 7.697, 12.236], [9.045, 3.314, 15.039], [4.563, 3.532, 13.873], [6.897, 9.946, 13.64], [4.449, 4.651, 16.356], [5.406, 2.834, 17.865], [9.895, 7.862, 15.56], [3.003, 7.856, 13.852], [5.818, 6.123, 16.333], [7.436, 5.969, 17.631], [8.043, 1.294, 13.084], [6.353, 9.815, 15.638], [9.08, 4.728, 18.199], [9.886, 1.511, 15.768], [2.952, 2.56, 18.514], [8.137, 10.24, 16.436], [7.382, 2.376, 14.562], [0.014, 3.066, 17.944], [8.341, 6.42, 14.865], [5.686, 3.155, 15.379]]}, "run_times": ["melt and quench of 2 cells with the learned potential PET-MAD, 64 runs (166 atoms): 2,042 to 5,586 s each on 4 vCPUs (AMD EPYC, Intel Xeon).", "r²SCAN relaxation, 128 runs (166 atoms): 121 to 901 s each on 16 vCPUs (AMD EPYC, Intel Xeon).", "HSE06 single point, 4 runs (166 atoms): 577 to 1,641 s each on 16 vCPUs (AMD EPYC, Intel Xeon)."]}